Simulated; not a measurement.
{"subject": "Diffusion of Ni along the Σ3 (112)[1-10] symmetric tilt boundary of Cu (fcc)", "series": ["Solutes and the host's own atoms diffusing along the Σ3 (112)[1-10] symmetric tilt boundary of Cu (fcc), in which the moving element changes", "Diffusion of Ni along grain boundaries of Cu (fcc), in which the boundary changes", "Diffusion of Ni along the Σ3 (112)[1-10] symmetric tilt boundary of metals, in which the host changes"], "method": "Plane-wave PAW r²SCAN, at a cutoff of 480 eV, with no spin–orbit coupling, zero-point energy, tunnelling or entropy. The periodic cell has 232 sites and one defect, 8.0 Å from its images. Its size is fixed, as are the atoms at its second boundary, 21.3 Å away. The perfect crystal's cell has 108 sites, and meshes that are about as dense. A learned potential proposed the defect's forms and the hops between them, some of several atoms at once, within about 4.5 Å of the boundary. An optimiser of ours then relaxed on r²SCAN's forces the forms that might be lowest, and the forms and saddles of the lowest routes, aiming at 0.03 eV/Å, on 6 k-points and with a Gaussian smearing of 0.25 eV. It passed by those of the host's hops that the potential, corrected by the case's DFT results, put about 0.3 eV or more under their route's top. Hops in which atoms pass from site to site in a ring round the cell were left out. Each relaxed hop was traced from end to end, in steps that move no atom by more than about 1 Å, so a short one may have no points but its ends and its top. No frequencies were calculated. Each energy is a single point on 21 k-points, with a search for lower electronic states, extrapolated from a smearing of 0.15 eV. There the program solves a few k-points and interpolates to the rest, and the search's trials take a coarser mesh. The other methods are such single points on r²SCAN's deciding structures, on 21 k-points, scaled to their own volume of Cu: PBEsol (360 eV, lengths × 0.9964) and RPBE (360 eV, lengths × 1.0269). Lengths, charges and moments are r²SCAN's. A route is a chain of hops that carries Ni on without end, at least partly along the named direction, and its migration barrier is its highest point over that defect's lowest form. A guest and its vacancy or extra atom travel together, within about half the cell's width, so routes on which they part are left out. Each activation energy counts from the lowest state in its own cell, so where the boundary binds the mover it can have a higher one than the crystal and still carry more. An activation energy adds the cost of forming that defect from the lowest state of Ni in the same cell, with the host's atoms taken from or given to the perfect crystal.", "known_errors": "In random cases without a gap, a second search, twice as hard and on another potential, changed the easiest direction's value by 0.03 eV on average (2% of the mean value), and by over 0.1 eV in 4 of 32, and the other direction's by 0.02 eV on average (1% of the mean value), and by over 0.1 eV in 3 of 32. In tests, mostly of metals' grain boundaries, a new search in a cell of about twice the area changed the easiest direction's value by 0.15 eV on average (8% of the mean value), and by over 0.1 eV in 7 of 12, and the other direction's by 0.13 eV on average (6% of the mean value), and by over 0.1 eV in 3 of 11. One ordered boundary or interface at 0 K isn't a real one, which is more disordered and has many routes.", "lab_check": "This sort missed its lab check, of activation energies in metals. Differences between guests in one metal were off by 0.41 eV, or 148% of their measured size. Differences between metals' self-diffusion were off by 0.50 eV, or 54% of their measured size. Most guests' measurements are of the triple product, which includes segregation, and were compared with the route's top over the guest in the perfect crystal. The median of three of our higher-energy boundaries stood for a polycrystal. Each was taken in its easiest direction, though a real polycrystal needs the harder ones too.", "clean_boundary": {"method": "r²SCAN", "crystal": "fcc", "sigma": 3, "disorientation_deg": 60.0, "energy_J_m2": 0.657, "excess_volume_A": 0.1, "work_of_separation_J_m2": 2.94, "roomiest_hole_radius_A": 1.91, "roomiest_hole_radius_in_the_bulk_A": 1.79, "repeat_in_coincidence_cells": 1, "found_by": "A search of 1,000 trials on interatomic potentials, ranked by the learned PET-MAD, varied the grains' slide, the boundary's number of atoms and its repeat, at the crystal's composition. r²SCAN relaxed the lowest candidates, and this is the lowest of those that ended soundly, or the simplest that ties with it."}, "in_the_perfect_crystal": [{"defect": "Ni on a site", "searched": {"PET-MAD": {"starts": 5, "forms": 1}, "r²SCAN": {"forms": 1}}, "forms": [{"form": "A", "Ni": {"neighbours_A": {"Cu": [2.51, 2.51, 2.51, 2.51, 2.52, 2.52, 2.52, 2.52, 2.52, 2.52, 2.52, 2.52]}, "next_atom_beyond_those_A": 3.57, "Voronoi_volume_A3": 11.3, "from_the_nearest_Cu_site_A": 0.0, "Bader_charge_e": -0.08, "moment_muB": -0.0}, "over_the_lowest_form_eV": {"r²SCAN": 0.0}}], "lowest_form_over_the_lowest_state_of_Ni_here_eV": {"r²SCAN": 0.0, "PBEsol": 0.0, "RPBE": 0.0}}, {"defect": "Ni in place of Cu, with one Cu vacancy", "searched": {"PET-MAD": {"starts": 20, "forms": 6, "paths": 10}, "r²SCAN": {"forms": 6, "paths": 2}}, "forms": [{"form": "A", "Ni": {"neighbours_A": {"Cu": [2.51, 2.51, 2.51, 2.51, 2.51, 2.51, 2.51, 2.51, 2.52, 2.52, 2.52, 2.52]}, "next_atom_beyond_those_A": 3.57, "Voronoi_volume_A3": 11.2, "from_the_nearest_Cu_site_A": 0.01, "Bader_charge_e": -0.09, "moment_muB": 0.0}, "emptiest_Cu_site_before_it_was_emptied": {"neighbours_A": {"Cu": [2.53, 2.53, 2.53, 2.53, 2.53, 2.53, 2.53, 2.53, 2.53, 2.53, 2.53, 2.53]}, "next_atom_beyond_those_A": 3.58, "Voronoi_volume_A3": 11.4}, "nearest_atom_to_that_site_now_A": 2.49, "Ni_to_that_A": 3.57, "over_the_lowest_form_eV": {"r²SCAN": 0.0}}, {"form": "B", "Ni": {"neighbours_A": {"Cu": [2.51, 2.51, 2.51, 2.51, 2.51, 2.51, 2.52, 2.52, 2.52, 2.52, 2.52, 2.54]}, "next_atom_beyond_those_A": 3.57, "Voronoi_volume_A3": 11.3, "from_the_nearest_Cu_site_A": 0.0, "Bader_charge_e": -0.08, "moment_muB": 0.0}, "emptiest_Cu_site_before_it_was_emptied": {"neighbours_A": {"Cu": [2.53, 2.53, 2.53, 2.53, 2.53, 2.53, 2.53, 2.53, 2.53, 2.53, 2.53, 2.53]}, "next_atom_beyond_those_A": 3.58, "Voronoi_volume_A3": 11.4}, "nearest_atom_to_that_site_now_A": 2.49, "Ni_to_that_A": 5.06, "over_the_lowest_form_eV": {"r²SCAN": 0.04}}, {"form": "C", "Ni": {"neighbours_A": {"Cu": [2.49, 2.49, 2.49, 2.49, 2.51, 2.51, 2.51, 2.51, 2.51, 2.51, 2.51]}, "next_atom_beyond_those_A": 3.56, "Voronoi_volume_A3": 11.9, "from_the_nearest_Cu_site_A": 0.0, "Bader_charge_e": -0.08, "moment_muB": -0.0}, "emptiest_Cu_site_before_it_was_emptied": {"neighbours_A": {"Cu": [2.53, 2.53, 2.53, 2.53, 2.53, 2.53, 2.53, 2.53, 2.53, 2.53, 2.53, 2.53]}, "next_atom_beyond_those_A": 3.58, "Voronoi_volume_A3": 11.4}, "nearest_atom_to_that_site_now_A": 2.48, "Ni_to_that_A": 2.53, "over_the_lowest_form_eV": {"r²SCAN": 0.09}}], "lowest_form_over_the_lowest_state_of_Ni_here_eV": {"r²SCAN": 1.14, "PBEsol": 1.24, "RPBE": 0.99}, "main_hops": [{"hop": 1, "between_forms": ["C", "C"], "atoms_that_move_A": [["Ni", 2.52]], "Ni_at_the_top": {"neighbours_A": {"Cu": [2.33, 2.33, 2.33, 2.33, 2.69, 2.7, 2.7, 2.7]}, "next_atom_beyond_those_A": 3.3, "Voronoi_volume_A3": 14.2, "Bader_charge_e": 0.02, "moment_muB": -0.0}, "top_over_its_two_ends_eV": {"r²SCAN": [1.05, 1.05]}, "top_over_the_lowest_form_eV": {"r²SCAN": 1.14}}], "lowest_route_in_any_direction": {"hops_in_a_repeat": 5, "repeat_A": 2.53, "highest_hop": 1, "migration_barrier_eV": {"r²SCAN": 1.14, "PBEsol": 1.14, "RPBE": 0.99}}}, {"defect": "Ni as an interstitial, or on a site beside an interstitial Cu atom", "not_calculated": "The learned potential put this defect's forms, and any routes that it found, over 1 eV above another's."}], "at_the_boundary": [{"defect": "Ni on a site", "searched": {"PET-MAD": {"starts": 28, "forms": 12}, "r²SCAN": {"forms": 11}}, "forms": [{"form": "A", "Ni": {"height_A": 2.95, "neighbours_A": {"Cu": [2.4, 2.4, 2.42, 2.42, 2.45, 2.45, 2.46, 2.48, 2.49, 2.52, 2.52]}, "next_atom_beyond_those_A": 3.19, "Voronoi_volume_A3": 10.8, "from_the_nearest_Cu_site_A": 0.01, "Bader_charge_e": -0.11, "moment_muB": -0.0}, "over_the_lowest_form_eV": {"r²SCAN": 0.0}}, {"form": "B", "Ni": {"height_A": 0.92, "neighbours_A": {"Cu": [2.4, 2.4, 2.44, 2.44, 2.44, 2.45, 2.47, 2.47, 2.5, 2.52, 2.52, 2.91]}, "next_atom_beyond_those_A": 3.56, "Voronoi_volume_A3": 10.8, "from_the_nearest_Cu_site_A": 0.01, "Bader_charge_e": -0.12, "moment_muB": -0.0}, "over_the_lowest_form_eV": {"r²SCAN": 0.01}}, {"form": "C", "Ni": {"height_A": 3.86, "neighbours_A": {"Cu": [2.45, 2.48, 2.48, 2.52, 2.52, 2.54, 2.54, 2.54, 2.54, 2.56, 2.61, 2.61]}, "next_atom_beyond_those_A": 3.45, "Voronoi_volume_A3": 11.5, "from_the_nearest_Cu_site_A": 0.02, "Bader_charge_e": -0.07, "moment_muB": -0.0}, "over_the_lowest_form_eV": {"r²SCAN": 0.04}}], "lowest_form_over_the_lowest_state_of_Ni_here_eV": {"r²SCAN": 0.0, "PBEsol": 0.0, "RPBE": 0.0}}, {"defect": "Ni in place of Cu, with one Cu vacancy", "searched": {"PET-MAD": {"starts": 272, "forms": 244, "paths": 210}, "r²SCAN": {"forms": 25, "paths": 13, "further_tops_looked_at": 3}}, "forms": [{"form": "A", "Ni": {"height_A": 2.04, "neighbours_A": {"Cu": [2.46, 2.47, 2.47, 2.48, 2.49, 2.5, 2.51, 2.51, 2.52, 2.52, 2.53, 2.54]}, "next_atom_beyond_those_A": 3.5, "Voronoi_volume_A3": 11.1, "from_the_nearest_Cu_site_A": 0.02, "Bader_charge_e": -0.08, "moment_muB": -0.0}, "emptiest_Cu_site_before_it_was_emptied": {"height_A": 2.96, "neighbours_A": {"Cu": [2.42, 2.42, 2.43, 2.43, 2.46, 2.46, 2.48, 2.5, 2.5, 2.53, 2.53]}, "next_atom_beyond_those_A": 3.19, "Voronoi_volume_A3": 11.0}, "nearest_atom_to_that_site_now_A": 2.29, "Ni_to_that_A": 4.36, "over_the_lowest_form_eV": {"r²SCAN": 0.0}}, {"form": "B", "Ni": {"height_A": 4.2, "neighbours_A": {"Cu": [2.46, 2.46, 2.49, 2.49, 2.5, 2.5, 2.51, 2.52, 2.52, 2.52, 2.53, 2.58]}, "next_atom_beyond_those_A": 3.54, "Voronoi_volume_A3": 11.1, "from_the_nearest_Cu_site_A": 0.03, "Bader_charge_e": -0.09, "moment_muB": 0.0}, "emptiest_Cu_site_before_it_was_emptied": {"height_A": 2.96, "neighbours_A": {"Cu": [2.42, 2.42, 2.43, 2.43, 2.46, 2.46, 2.48, 2.5, 2.5, 2.53, 2.53]}, "next_atom_beyond_those_A": 3.19, "Voronoi_volume_A3": 11.0}, "nearest_atom_to_that_site_now_A": 2.29, "Ni_to_that_A": 3.55, "over_the_lowest_form_eV": {"r²SCAN": 0.02}}, {"form": "C", "Ni": {"height_A": 2.9, "neighbours_A": {"Cu": [2.38, 2.39, 2.42, 2.44, 2.46, 2.46, 2.46, 2.5, 2.51, 2.53, 2.56]}, "next_atom_beyond_those_A": 3.06, "Voronoi_volume_A3": 10.9, "from_the_nearest_Cu_site_A": 0.06, "Bader_charge_e": -0.1, "moment_muB": -0.0}, "emptiest_Cu_site_before_it_was_emptied": {"height_A": 0.92, "neighbours_A": {"Cu": [2.42, 2.42, 2.45, 2.45, 2.45, 2.45, 2.49, 2.49, 2.52, 2.53, 2.53, 2.93]}, "next_atom_beyond_those_A": 3.57, "Voronoi_volume_A3": 11.0}, "nearest_atom_to_that_site_now_A": 2.26, "Ni_to_that_A": 4.28, "over_the_lowest_form_eV": {"r²SCAN": 0.03}}, {"form": "D", "Ni": {"height_A": 0.99, "neighbours_A": {"Cu": [2.41, 2.44, 2.49, 2.51, 2.52, 2.53, 2.54, 2.61, 2.64, 2.85, 2.85, 2.87]}, "next_atom_beyond_those_A": 3.54, "Voronoi_volume_A3": 12.6, "from_the_nearest_Cu_site_A": 0.19, "Bader_charge_e": -0.05, "moment_muB": -0.0}, "emptiest_Cu_site_before_it_was_emptied": {"height_A": 0.92, "neighbours_A": {"Cu": [2.42, 2.42, 2.45, 2.45, 2.45, 2.45, 2.49, 2.49, 2.52, 2.53, 2.53, 2.93]}, "next_atom_beyond_those_A": 3.57, "Voronoi_volume_A3": 11.0}, "nearest_atom_to_that_site_now_A": 2.25, "Ni_to_that_A": 2.32, "over_the_lowest_form_eV": {"r²SCAN": 0.2}}, {"form": "E", "Ni": {"height_A": 0.12, "neighbours_A": {"Cu": [2.39, 2.42, 2.43, 2.48, 2.48, 2.5, 2.51, 2.52, 2.53, 2.54]}, "next_atom_beyond_those_A": 3.39, "Voronoi_volume_A3": 12.3, "from_the_nearest_Cu_site_A": 0.02, "Bader_charge_e": -0.06, "moment_muB": 0.0}, "emptiest_Cu_site_before_it_was_emptied": {"height_A": 0.14, "neighbours_A": {"Cu": [2.41, 2.44, 2.49, 2.49, 2.53, 2.53, 2.54, 2.54, 2.55, 2.55, 2.56]}, "next_atom_beyond_those_A": 3.46, "Voronoi_volume_A3": 11.7}, "nearest_atom_to_that_site_now_A": 2.23, "Ni_to_that_A": 2.53, "over_the_lowest_form_eV": {"r²SCAN": 0.32}}, {"form": "F", "Ni": {"height_A": 0.95, "neighbours_A": {"Cu": [2.4, 2.4, 2.4, 2.43, 2.45, 2.47, 2.47, 2.51, 2.54, 2.54, 2.8]}, "next_atom_beyond_those_A": 3.58, "Voronoi_volume_A3": 11.8, "from_the_nearest_Cu_site_A": 0.09, "Bader_charge_e": -0.1, "moment_muB": -0.0}, "emptiest_Cu_site_before_it_was_emptied": {"height_A": 0.87, "neighbours_A": {"Cu": [2.44, 2.45, 2.45, 2.5, 2.5, 2.53, 2.53, 2.56, 2.71, 2.71, 2.79, 2.79]}, "next_atom_beyond_those_A": 3.19, "Voronoi_volume_A3": 12.0}, "nearest_atom_to_that_site_now_A": 2.32, "Ni_to_that_A": 2.37, "over_the_lowest_form_eV": {"r²SCAN": 0.35}}], "lowest_form_over_the_lowest_state_of_Ni_here_eV": {"r²SCAN": 0.79, "PBEsol": 0.86, "RPBE": 0.69}, "main_hops": [{"hop": 1, "between_forms": ["one that isn't listed", "E"], "atoms_that_move_A": [["Cu", 2.06]], "Cu_at_the_top": {"height_A": 1.4, "neighbours_A": {"Cu": [2.35, 2.44, 2.47, 2.65, 2.69, 2.84, 2.88, 2.93, 2.98], "Ni": [2.79]}, "next_atom_beyond_those_A": 3.0, "Voronoi_volume_A3": 14.8, "Bader_charge_e": 0.14, "moment_muB": -0.0}, "top_over_the_lowest_form_eV": {"r²SCAN": 0.57}}, {"hop": 2, "between_forms": ["E", "E"], "atoms_that_move_A": [["Ni", 2.54]], "Ni_at_the_top": {"height_A": 0.32, "neighbours_A": {"Cu": [2.35, 2.37, 2.4, 2.41, 2.51, 2.53, 2.55, 2.74, 2.75]}, "next_atom_beyond_those_A": 3.17, "Voronoi_volume_A3": 13.4, "Bader_charge_e": -0.02, "moment_muB": 0.0}, "top_over_its_two_ends_eV": {"r²SCAN": [0.29, 0.29]}, "top_over_the_lowest_form_eV": {"r²SCAN": 0.61}}, {"hop": 3, "between_forms": ["one that isn't listed", "one that isn't listed"], "atoms_that_move_A": [["Ni", 2.31]], "Ni_at_the_top": {"height_A": 0.14, "neighbours_A": {"Cu": [2.38, 2.38, 2.39, 2.39, 2.63, 2.63, 2.78, 2.78, 2.78, 2.89]}, "next_atom_beyond_those_A": 3.29, "Voronoi_volume_A3": 14.1, "Bader_charge_e": -0.0, "moment_muB": 0.0}, "top_over_the_lowest_form_eV": {"r²SCAN": 0.88}}, {"hop": 4, "between_forms": ["one that isn't listed", "one that isn't listed"], "atoms_that_move_A": [["Ni", 2.48]], "Ni_at_the_top": {"height_A": 0.4, "neighbours_A": {"Cu": [2.31, 2.32, 2.33, 2.33, 2.5, 2.51]}, "next_atom_beyond_those_A": 2.82, "Voronoi_volume_A3": 13.2, "Bader_charge_e": -0.01, "moment_muB": 0.0}, "top_over_the_lowest_form_eV": {"r²SCAN": 0.9}}, {"hop": 5, "between_forms": ["F", "D"], "atoms_that_move_A": [["Ni", 2.24]], "Ni_at_the_top": {"height_A": 1.09, "neighbours_A": {"Cu": [2.29, 2.37, 2.41, 2.41, 2.48, 2.64, 2.72, 2.88]}, "next_atom_beyond_those_A": 3.02, "Voronoi_volume_A3": 14.1, "Bader_charge_e": 0.01, "moment_muB": 0.0}, "top_over_its_two_ends_eV": {"r²SCAN": [0.6, 0.75]}, "top_over_the_lowest_form_eV": {"r²SCAN": 0.94}}], "lowest_route_along_[1-10]": {"hops_in_a_repeat": 5, "repeat_A": {"[1-10]": 2.53, "[11-1]": 0.0}, "highest_hop": 2, "migration_barrier_eV": {"r²SCAN": 0.61, "PBEsol": 0.62, "RPBE": 0.53}}, "lowest_route_along_[11-1]": {"hops_in_a_repeat": 11, "repeat_A": {"[1-10]": 0.0, "[11-1]": 6.19}, "highest_hop": 5, "migration_barrier_eV": {"r²SCAN": 0.94, "PBEsol": 0.96, "RPBE": 0.82}}}, {"defect": "Ni as an interstitial, or on a site beside an interstitial Cu atom", "searched": {"PET-MAD": {"starts": 193, "forms": 70, "paths": 1263}, "r²SCAN": {"forms": 18, "paths": 8, "further_tops_looked_at": 5}}, "forms": [{"form": "A", "Ni": {"height_A": 0.86, "neighbours_A": {"Cu": [2.44, 2.45, 2.46, 2.47, 2.47, 2.48, 2.48, 2.49, 2.5, 2.51, 2.53, 2.54]}, "next_atom_beyond_those_A": 3.38, "Voronoi_volume_A3": 10.9, "from_the_nearest_Cu_site_A": 0.13, "Bader_charge_e": -0.1, "moment_muB": -0.0}, "Cu_atom_farthest_off_a_site": {"height_A": 0.1, "neighbours_A": {"Cu": [2.2, 2.21, 2.29, 2.36, 2.37, 2.47, 2.48, 2.7, 2.76], "Ni": [2.47]}, "next_atom_beyond_those_A": 3.34, "Voronoi_volume_A3": 10.6, "from_the_nearest_Cu_site_A": 1.37}, "Ni_to_that_A": 2.47, "host_atoms_well_off_their_sites": 2, "over_the_lowest_form_eV": {"r²SCAN": 0.0}}, {"form": "B", "Ni": {"height_A": 1.13, "neighbours_A": {"Cu": [2.48, 2.49, 2.49, 2.49, 2.5, 2.51, 2.51, 2.52, 2.52, 2.53, 2.53, 2.55]}, "next_atom_beyond_those_A": 3.48, "Voronoi_volume_A3": 11.2, "from_the_nearest_Cu_site_A": 0.08, "Bader_charge_e": -0.09, "moment_muB": 0.0}, "Cu_atom_farthest_off_a_site": {"height_A": 0.43, "neighbours_A": {"Cu": [2.42, 2.45, 2.48, 2.48, 2.49, 2.49, 2.5, 2.58, 2.6, 2.64], "Ni": [2.49]}, "next_atom_beyond_those_A": 3.49, "Voronoi_volume_A3": 11.7, "from_the_nearest_Cu_site_A": 1.33}, "Ni_to_that_A": 2.49, "host_atoms_well_off_their_sites": 6, "over_the_lowest_form_eV": {"r²SCAN": 0.04}}, {"form": "C", "Ni": {"height_A": 0.0, "neighbours_A": {"Cu": [2.19, 2.33, 2.35, 2.39, 2.41, 2.48, 2.48, 2.58, 2.65, 2.65]}, "next_atom_beyond_those_A": 2.88, "Voronoi_volume_A3": 10.9, "from_the_nearest_Cu_site_A": 1.09, "Bader_charge_e": -0.12, "moment_muB": -0.0}, "Cu_atom_farthest_off_a_site": {"height_A": 0.44, "neighbours_A": {"Ni": [2.41], "Cu": [2.43, 2.49, 2.5, 2.5, 2.51, 2.51, 2.52, 2.56, 2.59, 2.6]}, "next_atom_beyond_those_A": 3.51, "Voronoi_volume_A3": 11.7, "from_the_nearest_Cu_site_A": 1.3}, "Ni_to_that_A": 2.41, "host_atoms_well_off_their_sites": 5, "over_the_lowest_form_eV": {"r²SCAN": 0.08}}, {"form": "D", "Ni": {"height_A": 0.04, "neighbours_A": {"Cu": [2.35, 2.37, 2.41, 2.44, 2.46, 2.48, 2.52, 2.55, 2.55, 2.59]}, "next_atom_beyond_those_A": 2.95, "Voronoi_volume_A3": 11.6, "from_the_nearest_Cu_site_A": 0.95, "Bader_charge_e": -0.07, "moment_muB": 0.0}, "Cu_atom_farthest_off_a_site": {"height_A": 1.08, "neighbours_A": {"Cu": [2.2, 2.21, 2.31, 2.35, 2.47, 2.48, 2.49, 2.65, 2.77], "Ni": [2.35]}, "next_atom_beyond_those_A": 3.34, "Voronoi_volume_A3": 10.6, "from_the_nearest_Cu_site_A": 1.6}, "Ni_to_that_A": 2.35, "host_atoms_well_off_their_sites": 4, "over_the_lowest_form_eV": {"r²SCAN": 0.09}}, {"form": "E", "Ni": {"height_A": 0.09, "neighbours_A": {"Cu": [2.19, 2.2, 2.29, 2.34, 2.36, 2.45, 2.47, 2.47, 2.69, 2.74]}, "next_atom_beyond_those_A": 3.36, "Voronoi_volume_A3": 10.5, "from_the_nearest_Cu_site_A": 1.36, "Bader_charge_e": -0.17, "moment_muB": 0.0}, "host_atoms_well_off_their_sites": 1, "over_the_lowest_form_eV": {"r²SCAN": 0.11}}, {"form": "F", "Ni": {"height_A": 0.2, "neighbours_A": {"Cu": [2.34, 2.39, 2.43, 2.43, 2.47, 2.49, 2.59, 2.6, 2.6, 2.63]}, "next_atom_beyond_those_A": 2.92, "Voronoi_volume_A3": 12.0, "from_the_nearest_Cu_site_A": 0.14, "Bader_charge_e": -0.05, "moment_muB": 0.0}, "Cu_atom_farthest_off_a_site": {"height_A": 0.1, "neighbours_A": {"Cu": [2.2, 2.21, 2.3, 2.37, 2.46, 2.49, 2.5, 2.67, 2.73], "Ni": [2.34]}, "next_atom_beyond_those_A": 3.37, "Voronoi_volume_A3": 10.6, "from_the_nearest_Cu_site_A": 1.34}, "Ni_to_that_A": 2.34, "host_atoms_well_off_their_sites": 2, "over_the_lowest_form_eV": {"r²SCAN": 0.11}}, {"form": "G", "Ni": {"height_A": 1.1, "neighbours_A": {"Cu": [2.2, 2.2, 2.29, 2.33, 2.35, 2.45, 2.47, 2.48, 2.67, 2.73]}, "next_atom_beyond_those_A": 3.36, "Voronoi_volume_A3": 10.5, "from_the_nearest_Cu_site_A": 1.61, "Bader_charge_e": -0.17, "moment_muB": 0.0}, "host_atoms_well_off_their_sites": 2, "over_the_lowest_form_eV": {"r²SCAN": 0.12}}, {"form": "H", "Ni": {"height_A": 0.16, "neighbours_A": {"Cu": [2.41, 2.44, 2.44, 2.45, 2.47, 2.49, 2.5, 2.56, 2.58, 2.65, 2.65]}, "next_atom_beyond_those_A": 3.41, "Voronoi_volume_A3": 11.7, "from_the_nearest_Cu_site_A": 0.1, "Bader_charge_e": -0.09, "moment_muB": 0.0}, "Cu_atom_farthest_off_a_site": {"height_A": 0.09, "neighbours_A": {"Cu": [2.2, 2.22, 2.3, 2.35, 2.38, 2.46, 2.48, 2.51, 2.68, 2.74]}, "next_atom_beyond_those_A": 3.37, "Voronoi_volume_A3": 10.7, "from_the_nearest_Cu_site_A": 1.35}, "Ni_to_that_A": 4.1, "host_atoms_well_off_their_sites": 2, "over_the_lowest_form_eV": {"r²SCAN": 0.13}}], "lowest_form_over_the_lowest_state_of_Ni_here_eV": {"r²SCAN": 1.25, "PBEsol": 1.34, "RPBE": 1.1}, "main_hops": [{"hop": 1, "between_forms": ["F", "G"], "atoms_that_move_A": [["Ni", 1.55], ["Cu", 1.53]], "Ni_at_the_top": {"height_A": 0.69, "neighbours_A": {"Cu": [2.23, 2.23, 2.25, 2.38, 2.41, 2.42, 2.43, 2.66]}, "next_atom_beyond_those_A": 2.91, "Voronoi_volume_A3": 11.3, "Bader_charge_e": -0.1, "moment_muB": -0.0}, "top_over_its_two_ends_eV": {"r²SCAN": [0.38, 0.37]}, "top_over_the_lowest_form_eV": {"r²SCAN": 0.49}}, {"hop": 2, "between_forms": ["E", "D"], "atoms_that_move_A": [["Cu", 1.57], ["Ni", 1.55]], "Ni_at_the_top": {"height_A": 0.03, "neighbours_A": {"Cu": [2.18, 2.24, 2.3, 2.38, 2.39, 2.47, 2.54, 2.55]}, "next_atom_beyond_those_A": 2.78, "Voronoi_volume_A3": 11.3, "Bader_charge_e": -0.11, "moment_muB": -0.0}, "top_over_its_two_ends_eV": {"r²SCAN": [0.4, 0.41]}, "top_over_the_lowest_form_eV": {"r²SCAN": 0.51}}, {"hop": 3, "between_forms": ["F", "F"], "atoms_that_move_A": [["Cu", 1.85]], "Cu_at_the_top": {"height_A": 0.11, "neighbours_A": {"Cu": [2.15, 2.27, 2.33, 2.33], "Ni": [2.3]}, "next_atom_beyond_those_A": 2.71, "Voronoi_volume_A3": 11.6, "Bader_charge_e": -0.0, "moment_muB": -0.0}, "top_over_its_two_ends_eV": {"r²SCAN": [0.4, 0.4]}, "top_over_the_lowest_form_eV": {"r²SCAN": 0.51}}, {"hop": 4, "between_forms": ["one that isn't listed", "one that isn't listed"], "atoms_that_move_A": [["Cu", 2.04], ["Cu", 1.77]], "Cu_at_the_top": {"height_A": 1.23, "neighbours_A": {"Cu": [2.19, 2.25, 2.31, 2.39, 2.46, 2.55, 2.57], "Ni": [2.37]}, "next_atom_beyond_those_A": 2.8, "Voronoi_volume_A3": 11.3, "Bader_charge_e": -0.03, "moment_muB": -0.0}, "top_over_the_lowest_form_eV": {"r²SCAN": 0.53}}, {"hop": 5, "between_forms": ["H", "one that isn't listed"], "atoms_that_move_A": [["Cu", 1.92]], "Cu_at_the_top": {"height_A": 0.1, "neighbours_A": {"Cu": [2.15, 2.27, 2.31, 2.31, 2.33]}, "next_atom_beyond_those_A": 2.65, "Voronoi_volume_A3": 11.3, "Bader_charge_e": -0.02, "moment_muB": 0.0}, "top_over_the_lowest_form_eV": {"r²SCAN": 0.54}}, {"hop": 6, "between_forms": ["H", "D"], "atoms_that_move_A": [["Cu", 1.97], ["Cu", 1.73], ["Ni", 0.89], ["Cu", 0.82]], "Ni_at_the_top": {"height_A": 0.07, "neighbours_A": {"Cu": [2.37, 2.42, 2.45, 2.46, 2.49, 2.49, 2.52, 2.57, 2.59, 2.61]}, "next_atom_beyond_those_A": 3.17, "Voronoi_volume_A3": 12.1, "Bader_charge_e": -0.07, "moment_muB": 0.0}, "top_over_its_two_ends_eV": {"r²SCAN": [0.42, 0.46]}, "top_over_the_lowest_form_eV": {"r²SCAN": 0.56}}], "lowest_route_along_[1-10]": {"hops_in_a_repeat": 4, "repeat_A": {"[1-10]": 2.53, "[11-1]": 0.0}, "highest_hop": 3, "migration_barrier_eV": {"r²SCAN": 0.51, "PBEsol": 0.53, "RPBE": 0.44}}, "lowest_route_along_[11-1]": {"hops_in_a_repeat": 10, "repeat_A": {"[1-10]": 0.0, "[11-1]": 6.19}, "highest_hop": 6, "migration_barrier_eV": {"r²SCAN": 0.56, "PBEsol": 0.58, "RPBE": 0.49}}}], "result": {"in the perfect crystal": {"carried_in_r²SCAN_by": "Ni in place of Cu, with one Cu vacancy", "activation_energy_eV": {"r²SCAN": 2.28, "PBEsol": 2.38, "RPBE": 1.98}}, "along [1-10]": {"carried_in_r²SCAN_by": "Ni in place of Cu, with one Cu vacancy", "activation_energy_eV": {"r²SCAN": 1.4, "PBEsol": 1.49, "RPBE": 1.21}}, "along [11-1]": {"carried_in_r²SCAN_by": "Ni in place of Cu, with one Cu vacancy", "activation_energy_eV": {"r²SCAN": 1.74, "PBEsol": 1.82, "RPBE": 1.51}}, "segregation_energy_eV_negative_if_bound": {"r²SCAN": -0.02, "PBEsol": -0.01, "RPBE": -0.02}, "easiest_top_over_the_lowest_state_in_the_perfect_crystal_eV": {"r²SCAN": 1.38, "PBEsol": 1.47, "RPBE": 1.19}, "easiest_direction_less_the_perfect_crystal_eV": {"r²SCAN": -0.88, "PBEsol": -0.9, "RPBE": -0.76}, "agreement": "The methods agree on the sign. In r²SCAN, PBEsol and RPBE the activation energy is lower along the boundary. They span 0.14 eV, or 16% of the largest.", "with_the_segregation_energy_counted": {"about": "That difference plus the segregation energy is the change in the activation energy of the flux of Ni, while it's dilute and in equilibrium with the perfect crystal. A strongly bound one soon fills its sites, and then gains less.", "easiest_direction_less_the_perfect_crystal_eV": {"r²SCAN": -0.9, "PBEsol": -0.91, "RPBE": -0.78}, "agreement": "The methods agree on the sign. In r²SCAN, PBEsol and RPBE that flux has a lower activation energy along the boundary. They span 0.13 eV, or 14% of the largest."}, "log10_rates": {"about": "The common logarithm of (kT/h) exp(−E/kT), per second, with that activation energy as E. The prefactor is assumed, and entropies and correlation are left out, so it may be off by a few powers of ten.", "at_100_C": {"easiest direction": {"r²SCAN": -6.0, "PBEsol": -7.2, "RPBE": -3.5, "spread": 3.7}, "perfect crystal": {"r²SCAN": -17.9, "PBEsol": -19.3, "RPBE": -13.9, "spread": 5.4}}, "at_400_C": {"easiest direction": {"r²SCAN": 2.7, "PBEsol": 2.0, "RPBE": 4.1, "spread": 2.1}, "perfect crystal": {"r²SCAN": -3.9, "PBEsol": -4.7, "RPBE": -1.7, "spread": 3.0}}}}, "structures": {"of": "Ni in place of Cu, with one Cu vacancy, at the boundary, relaxed in r²SCAN", "cell_A": [[5.0567, 6.1932, 0.0], [-5.0567, 6.1932, 0.0], [0.0, 0.0, 42.5377]], "boundary_at_z_A": 21.27, "symbols": "Cu Cu Cu Cu Cu Cu Cu Cu Cu Cu Cu Cu Cu Cu Cu Cu Cu Cu Cu Cu Cu Cu Cu Cu Cu Cu Cu Cu Cu Cu Cu Cu Cu Cu Cu Cu Cu Cu Cu Cu Cu Cu Cu Cu Cu Cu Cu Cu Cu Cu Cu Cu Cu Cu Cu Cu Cu Cu Cu Cu Cu Cu Cu Cu Cu Cu Cu Cu Cu Cu Cu Cu Cu Cu Cu Cu Cu Cu Cu Cu Cu Cu Cu Cu Cu Cu Cu Cu Cu Cu Cu Cu Cu Cu Cu Cu Cu Cu Cu Cu Cu Cu Cu Cu Cu Cu Cu Cu Cu Cu Cu Cu Cu Cu Cu Cu Cu Cu Cu Cu Cu Cu Cu Cu Cu Cu Cu Cu Cu Cu Cu Cu Cu Cu Cu Cu Cu Cu Cu Cu Cu Cu Cu Cu Cu Cu Cu Cu Cu Cu Cu Cu Cu Cu Cu Cu Cu Cu Cu Cu Cu Cu Cu Cu Cu Cu Cu Cu Cu Cu Cu Cu Cu Cu Cu Cu Cu Cu Cu Cu Cu Cu Cu Cu Cu Cu Cu Cu Cu Cu Cu Cu Cu Cu Cu Cu Cu Cu Cu Cu Cu Cu Cu Cu Cu Cu Cu Cu Cu Cu Cu Cu Cu Cu Cu Cu Cu Cu Cu Cu Cu Cu Cu Cu Cu Cu Cu Cu Cu Cu Ni", "lowest_form_A": [[-1.26, 10.34, 0.87], [-2.53, 6.25, 0.92], [-2.53, 9.82, 40.98], [-1.26, 11.95, 41.42], [-1.26, 8.12, 42.4], [1.26, 4.15, 0.87], [0.0, 0.06, 0.92], [0.0, 3.63, 40.98], [1.26, 5.76, 41.42], [1.26, 1.93, 42.4], [1.26, 10.34, 0.87], [0.0, 6.25, 0.92], [0.0, 9.82, 40.98], [1.26, 11.95, 41.42], [1.26, 8.12, 42.4], [3.79, 10.34, 0.87], [2.53, 6.25, 0.92], [2.53, 9.82, 40.98], [3.79, 11.95, 41.42], [3.79, 8.12, 42.4], [-2.53, 8.52, 2.03], [-1.26, 6.57, 2.96], [-2.52, 10.68, 3.26], [-1.26, 8.71, 4.22], [-2.52, 6.65, 5.04], [-1.26, 10.78, 5.58], [-2.52, 8.74, 6.42], [-1.26, 6.67, 7.18], [-2.52, 10.8, 7.83], [-1.26, 8.74, 8.61], [-2.52, 6.67, 9.35], [-1.26, 10.81, 10.05], [-2.52, 8.74, 10.8], [-1.26, 6.68, 11.54], [-2.53, 10.81, 12.25], [-1.26, 8.75, 13.0], [-2.53, 6.69, 13.72], [-1.26, 10.81, 14.44], [-2.53, 8.75, 15.21], [-1.26, 6.7, 15.91], [-2.52, 10.82, 16.62], [-1.26, 8.76, 17.44], [-2.53, 6.71, 18.08], [-1.26, 10.82, 18.79], [-2.53, 8.8, 19.75], [-1.28, 6.67, 20.21], [-1.26, 10.51, 21.19], [-1.28, 8.28, 22.17], [-2.53, 12.36, 22.23], [-1.3, 11.98, 24.24], [-2.56, 7.84, 24.46], [-1.28, 9.84, 25.45], [-2.53, 11.89, 26.3], [-1.28, 7.76, 26.79], [-2.53, 9.8, 27.66], [-1.25, 11.89, 28.39], [-2.54, 7.76, 29.06], [-1.26, 9.82, 29.83], [-2.53, 11.89, 30.57], [-1.27, 7.76, 31.27], [-2.53, 9.83, 32.03], [-1.26, 11.9, 32.75], [-2.53, 7.77, 33.47], [-1.26, 9.84, 34.22], [-2.53, 11.9, 34.94], [-1.26, 7.78, 35.66], [-2.53, 9.85, 36.44], [-1.26, 11.91, 37.13], [-2.53, 7.79, 37.84], [-1.26, 9.85, 38.67], [-2.53, 11.91, 39.3], [-1.26, 7.8, 40.01], [0.0, 2.33, 2.03], [1.27, 0.38, 2.96], [0.0, 4.48, 3.26], [1.27, 2.51, 4.22], [0.0, 0.46, 5.04], [1.27, 4.58, 5.58], [0.0, 2.55, 6.42], [1.27, 0.47, 7.18], [0.0, 4.61, 7.83], [1.27, 2.55, 8.61], [0.0, 0.48, 9.35], [1.27, 4.61, 10.05], [0.0, 2.55, 10.8], [1.27, 0.49, 11.53], [0.0, 4.62, 12.25], [1.27, 2.56, 13.0], [0.0, 0.49, 13.72], [1.27, 4.62, 14.44], [0.0, 2.56, 15.21], [1.27, 0.5, 15.91], [0.0, 4.62, 16.61], [1.26, 2.57, 17.44], [0.0, 0.52, 18.08], [1.26, 4.63, 18.77], [0.0, 2.62, 19.75], [1.26, 0.47, 20.22], [1.27, 4.32, 21.17], [1.27, 2.1, 22.14], [-0.0, 6.18, 22.22], [0.01, 3.87, 23.31], [1.26, 5.8, 24.24], [0.03, 1.62, 24.48], [1.27, 3.63, 25.46], [-0.01, 5.69, 26.3], [1.26, 1.57, 26.81], [-0.0, 3.61, 27.65], [1.26, 5.69, 28.41], [-0.0, 1.57, 29.06], [1.26, 3.62, 29.84], [-0.01, 5.7, 30.57], [1.26, 1.57, 31.28], [-0.01, 3.64, 32.03], [1.26, 5.7, 32.75], [-0.0, 1.58, 33.47], [1.26, 3.64, 34.22], [-0.0, 5.71, 34.94], [1.26, 1.59, 35.66], [-0.0, 3.65, 36.44], [1.26, 5.71, 37.13], [0.0, 1.6, 37.84], [1.26, 3.66, 38.67], [0.0, 5.71, 39.3], [1.26, 1.6, 40.01], [0.0, 8.52, 2.03], [1.27, 6.57, 2.96], [0.0, 10.68, 3.26], [1.27, 8.71, 4.22], [0.0, 6.65, 5.04], [1.27, 10.78, 5.58], [0.0, 8.74, 6.42], [1.27, 6.67, 7.18], [0.0, 10.8, 7.83], [1.27, 8.74, 8.61], [0.0, 6.67, 9.35], [1.27, 10.81, 10.05], [0.0, 8.74, 10.8], [1.27, 6.68, 11.54], [0.0, 10.81, 12.25], [1.27, 8.75, 13.0], [0.0, 6.69, 13.73], [1.27, 10.81, 14.44], [0.0, 8.75, 15.22], [1.27, 6.69, 15.92], [0.0, 10.82, 16.62], [1.27, 8.76, 17.45], [-0.0, 6.71, 18.08], [1.27, 10.82, 18.78], [-0.0, 8.8, 19.76], [1.27, 6.68, 20.19], [1.26, 10.53, 21.18], [1.26, 8.29, 22.15], [0.04, 12.38, 22.32], [0.0, 10.11, 23.32], [-0.01, 7.9, 24.48], [1.26, 9.87, 25.44], [0.03, 11.9, 26.2], [1.26, 7.77, 26.79], [-0.01, 9.82, 27.62], [1.26, 11.89, 28.37], [-0.01, 7.76, 29.04], [1.26, 9.82, 29.82], [0.0, 11.89, 30.56], [1.26, 7.76, 31.26], [0.0, 9.83, 32.02], [1.26, 11.9, 32.76], [0.0, 7.77, 33.47], [1.26, 9.84, 34.22], [-0.0, 11.9, 34.95], [1.26, 7.78, 35.66], [0.0, 9.85, 36.44], [1.26, 11.91, 37.13], [0.0, 7.79, 37.84], [1.26, 9.85, 38.67], [0.0, 11.91, 39.3], [1.26, 7.8, 40.01], [2.53, 8.52, 2.03], [3.8, 6.57, 2.96], [2.53, 10.68, 3.26], [3.8, 8.71, 4.22], [2.53, 6.65, 5.04], [3.8, 10.78, 5.58], [2.53, 8.74, 6.42], [3.8, 6.67, 7.18], [2.53, 10.8, 7.83], [3.8, 8.74, 8.61], [2.53, 6.67, 9.35], [3.8, 10.81, 10.05], [2.53, 8.74, 10.8], [3.8, 6.68, 11.54], [2.53, 10.81, 12.25], [3.8, 8.75, 13.0], [2.53, 6.69, 13.73], [3.79, 10.81, 14.44], [2.53, 8.75, 15.21], [3.8, 6.7, 15.91], [2.53, 10.82, 16.62], [3.8, 8.76, 17.44], [2.54, 6.71, 18.08], [3.8, 10.82, 18.79], [2.53, 8.8, 19.76], [3.81, 6.67, 20.21], [3.78, 10.52, 21.18], [3.8, 8.27, 22.15], [2.49, 12.37, 22.31], [2.5, 10.11, 23.32], [3.81, 11.99, 24.24], [2.53, 7.9, 24.48], [3.79, 9.84, 25.46], [2.48, 11.9, 26.2], [3.8, 7.76, 26.79], [2.52, 9.82, 27.62], [3.77, 11.89, 28.39], [2.53, 7.76, 29.04], [3.78, 9.82, 29.83], [2.52, 11.89, 30.56], [3.79, 7.76, 31.27], [2.52, 9.83, 32.02], [3.79, 11.9, 32.75], [2.53, 7.77, 33.47], [3.79, 9.84, 34.22], [2.53, 11.9, 34.94], [3.79, 7.78, 35.66], [2.53, 9.85, 36.44], [3.79, 11.91, 37.13], [2.53, 7.79, 37.84], [3.79, 9.85, 38.67], [2.53, 11.91, 39.3], [3.79, 7.8, 40.01], [-2.53, 10.07, 23.31]], "top_of_the_easiest_route_A": [[-1.26, 10.34, 0.87], [-2.53, 6.25, 0.92], [-2.53, 9.82, 40.98], [-1.26, 11.95, 41.42], [-1.26, 8.12, 42.4], [1.26, 4.15, 0.87], [0.0, 0.06, 0.92], [0.0, 3.63, 40.98], [1.26, 5.76, 41.42], [1.26, 1.93, 42.4], [1.26, 10.34, 0.87], [0.0, 6.25, 0.92], [0.0, 9.82, 40.98], [1.26, 11.95, 41.42], [1.26, 8.12, 42.4], [3.79, 10.34, 0.87], [2.53, 6.25, 0.92], [2.53, 9.82, 40.98], [3.79, 11.95, 41.42], [3.79, 8.12, 42.4], [-2.53, 8.52, 2.03], [-1.26, 6.56, 2.96], [-2.53, 10.67, 3.26], [-1.26, 8.69, 4.22], [-2.53, 6.63, 5.04], [-1.27, 10.76, 5.58], [-2.53, 8.72, 6.42], [-1.27, 6.64, 7.17], [-2.54, 10.78, 7.83], [-1.27, 8.72, 8.61], [-2.54, 6.65, 9.34], [-1.28, 10.78, 10.04], [-2.54, 8.72, 10.8], [-1.28, 6.65, 11.53], [-2.55, 10.78, 12.25], [-1.28, 8.72, 13.0], [-2.55, 6.65, 13.71], [-1.29, 10.78, 14.44], [-2.55, 8.72, 15.2], [-1.28, 6.66, 15.89], [-2.55, 10.78, 16.65], [-1.27, 8.73, 17.42], [-2.56, 6.67, 18.03], [-1.31, 10.77, 18.9], [-2.55, 8.71, 19.59], [-1.26, 6.68, 20.15], [-1.28, 8.56, 21.88], [-2.52, 12.53, 22.32], [-2.5, 10.2, 23.3], [-1.24, 12.09, 24.28], [-2.52, 8.0, 24.38], [-1.25, 9.9, 25.46], [-2.52, 11.92, 26.33], [-1.26, 7.81, 26.77], [-2.52, 9.83, 27.66], [-1.25, 11.9, 28.43], [-2.52, 7.77, 29.04], [-1.25, 9.83, 29.84], [-2.52, 11.9, 30.59], [-1.25, 7.77, 31.27], [-2.52, 9.84, 32.03], [-1.26, 11.9, 32.77], [-2.52, 7.78, 33.47], [-1.26, 9.84, 34.23], [-2.52, 11.91, 34.95], [-1.26, 7.78, 35.66], [-2.52, 9.85, 36.44], [-1.26, 11.91, 37.14], [-2.52, 7.79, 37.84], [-1.26, 9.85, 38.67], [-2.52, 11.91, 39.3], [-1.26, 7.8, 40.01], [0.0, 2.32, 2.03], [1.26, 0.37, 2.96], [0.0, 4.47, 3.26], [1.26, 2.5, 4.22], [-0.0, 0.44, 5.04], [1.26, 4.57, 5.58], [-0.0, 2.52, 6.42], [1.26, 0.45, 7.17], [-0.01, 4.58, 7.83], [1.25, 2.52, 8.61], [-0.01, 0.46, 9.34], [1.25, 4.58, 10.04], [-0.01, 2.52, 10.8], [1.25, 0.46, 11.53], [-0.01, 4.59, 12.24], [1.25, 2.52, 13.0], [-0.03, 0.46, 13.71], [1.25, 4.59, 14.44], [-0.03, 2.53, 15.2], [1.23, 0.46, 15.89], [-0.03, 4.59, 16.61], [1.22, 2.53, 17.41], [-0.05, 0.47, 18.08], [1.18, 4.59, 18.81], [-0.03, 2.6, 19.73], [1.24, 0.48, 20.16], [1.28, 2.31, 21.93], [-0.01, 6.32, 22.24], [0.06, 4.01, 23.24], [1.26, 5.9, 24.29], [0.02, 1.8, 24.4], [1.28, 3.71, 25.46], [0.0, 5.73, 26.33], [1.27, 1.62, 26.77], [0.01, 3.63, 27.65], [1.27, 5.71, 28.43], [0.01, 1.58, 29.04], [1.27, 3.64, 29.84], [0.01, 5.71, 30.59], [1.27, 1.58, 31.27], [0.01, 3.64, 32.03], [1.27, 5.71, 32.77], [0.01, 1.58, 33.47], [1.27, 3.65, 34.23], [0.01, 5.71, 34.95], [1.27, 1.59, 35.66], [0.01, 3.65, 36.44], [1.27, 5.71, 37.14], [0.01, 1.6, 37.84], [1.27, 3.66, 38.67], [0.0, 5.71, 39.3], [1.27, 1.6, 40.01], [0.0, 8.52, 2.03], [1.26, 6.56, 2.96], [0.0, 10.67, 3.26], [1.26, 8.69, 4.22], [-0.0, 6.63, 5.04], [1.26, 10.76, 5.58], [-0.0, 8.72, 6.42], [1.26, 6.64, 7.17], [-0.01, 10.78, 7.83], [1.25, 8.72, 8.61], [-0.01, 6.65, 9.34], [1.25, 10.78, 10.04], [-0.01, 8.72, 10.8], [1.25, 6.65, 11.52], [-0.02, 10.78, 12.24], [1.25, 8.72, 12.99], [-0.02, 6.66, 13.72], [1.23, 10.78, 14.43], [-0.02, 8.72, 15.2], [1.25, 6.66, 15.9], [-0.04, 10.78, 16.63], [1.26, 8.72, 17.44], [-0.02, 6.68, 18.06], [1.23, 10.8, 18.75], [0.02, 8.79, 19.71], [1.26, 6.63, 20.21], [1.26, 10.61, 21.14], [1.25, 8.39, 22.08], [0.03, 12.49, 22.24], [-0.0, 10.19, 23.25], [1.28, 12.08, 24.26], [-0.0, 8.0, 24.4], [1.28, 9.9, 25.45], [0.02, 11.93, 26.33], [1.27, 7.81, 26.77], [0.01, 9.83, 27.65], [1.28, 11.9, 28.43], [0.01, 7.77, 29.04], [1.27, 9.83, 29.84], [0.01, 11.9, 30.59], [1.27, 7.77, 31.27], [0.01, 9.83, 32.03], [1.27, 11.9, 32.77], [0.01, 7.78, 33.47], [1.27, 9.84, 34.23], [0.01, 11.91, 34.95], [1.27, 7.78, 35.66], [0.01, 9.85, 36.44], [1.27, 11.91, 37.13], [0.01, 7.79, 37.84], [1.27, 9.85, 38.67], [0.0, 11.91, 39.3], [1.27, 7.8, 40.01], [2.53, 8.52, 2.03], [3.79, 6.56, 2.96], [2.53, 10.67, 3.26], [3.79, 8.69, 4.22], [2.53, 6.63, 5.04], [3.79, 10.76, 5.58], [2.52, 8.72, 6.42], [3.79, 6.64, 7.17], [2.52, 10.78, 7.83], [3.78, 8.72, 8.6], [2.52, 6.65, 9.34], [3.78, 10.78, 10.04], [2.51, 8.72, 10.8], [3.78, 6.65, 11.52], [2.51, 10.78, 12.24], [3.77, 8.72, 12.99], [2.51, 6.65, 13.71], [3.77, 10.78, 14.42], [2.51, 8.72, 15.2], [3.76, 6.66, 15.91], [2.5, 10.78, 16.58], [3.76, 8.72, 17.44], [2.51, 6.66, 18.09], [3.74, 10.8, 18.74], [2.52, 8.81, 19.77], [3.76, 6.61, 20.23], [3.9, 10.61, 21.13], [3.82, 8.39, 22.08], [2.54, 12.53, 22.22], [2.55, 10.19, 23.25], [3.8, 12.08, 24.26], [2.54, 7.99, 24.43], [3.81, 9.9, 25.44], [2.54, 11.93, 26.32], [3.8, 7.81, 26.77], [2.54, 9.83, 27.64], [3.8, 11.9, 28.43], [2.54, 7.78, 29.04], [3.8, 9.83, 29.84], [2.54, 11.9, 30.59], [3.8, 7.77, 31.27], [2.54, 9.83, 32.03], [3.8, 11.9, 32.77], [2.54, 7.78, 33.47], [3.8, 9.84, 34.23], [2.54, 11.91, 34.95], [3.8, 7.78, 35.66], [2.54, 9.85, 36.44], [3.8, 11.91, 37.13], [2.54, 7.79, 37.84], [3.8, 9.85, 38.67], [2.53, 11.91, 39.3], [3.8, 7.8, 40.01], [-2.82, 10.63, 20.95]]}, "run_times": ["search for forms and paths on the learned potential PET-MAD, 19 runs (107 to 233 atoms): 2 to 5,309 s each on 8 vCPUs (AMD EPYC, Intel Xeon).", "search for forms and paths on the learned potential PET-MAD, 2 runs (231 to 233 atoms): 2,476 to 12,512 s each on 16 vCPUs (AMD EPYC).", "force constants on the learned potential PET-MAD, from which DFT's optimiser starts, 68 runs (231 to 233 atoms): 73 to 260 s each on 8 vCPUs (AMD EPYC, Intel Xeon).", "r²SCAN relaxations of forms, paths and saddles in the DFT code, 71 runs (231 to 233 atoms): 33 to 169 s each on one H100.", "r²SCAN single point, with a search for lower electronic states, in the DFT code, 28 runs (231 to 233 atoms): 76 to 103 s each on one H100.", "PBEsol stresses of the perfect crystal, for its lattice, in the DFT code (1 atoms): 4 s on 16 vCPUs (AMD EPYC).", "PBEsol single point, with a search for lower electronic states, in the DFT code, 14 runs (231 to 233 atoms): 47 to 61 s each on one H100.", "RPBE stresses of the perfect crystal, for its lattice, in the DFT code (1 atoms): 5 s on 16 vCPUs (AMD EPYC).", "RPBE single point, with a search for lower electronic states, in the DFT code, 14 runs (231 to 233 atoms): 52 to 73 s each on one H100.", "r²SCAN single point, with a search for lower electronic states, in the DFT code, 6 runs (107 to 232 atoms): 26 to 110 s each on one H200.", "PBEsol single point, with a search for lower electronic states, in the DFT code, 5 runs (107 to 232 atoms): 20 to 45 s each on one H200.", "RPBE single point, with a search for lower electronic states, in the DFT code, 5 runs (107 to 232 atoms): 22 to 41 s each on one H200.", "r²SCAN relaxations of forms, paths and saddles in the DFT code, 8 runs (107 to 108 atoms): 525 to 1,811 s each on 8 vCPUs (AMD EPYC, Intel Xeon).", "r²SCAN single point, with a search for lower electronic states, in the DFT code (108 atoms): 338 s on 16 vCPUs (AMD EPYC).", "PBEsol single point, with a search for lower electronic states, in the DFT code (108 atoms): 311 s on 8 vCPUs (AMD EPYC).", "RPBE single point, with a search for lower electronic states, in the DFT code (108 atoms): 339 s on 8 vCPUs (AMD EPYC)."]}